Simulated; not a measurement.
{"formula": "Ba6RhAgAu2", "space_group": "R3", "property": "Mössbauer parameters", "of": {"nucleus": "197Au"}, "method": {"name": "r²SCAN", "program": "dft", "known_error": "Those of linear gold(I) were 11 to 38% too small, and those of square-planar gold(III) up to 1.9 mm/s off, most of all where the measured one is near zero."}, "notes": ["Spin–orbit coupling is left out, which can move the gradients at and beside Au. In our tests it moved some heavy elements' by next to nothing, and Bi's in Bi₂Se₃ by over half.", "The line was fitted to shifts from −1.47 to +2.45 mm/s, so one outside that range may be further off."], "values": {"sites": {"Au1": {"isomer_shift_mm_per_s": null, "quadrupole_splitting_mm_per_s": -0.09, "Vzz_1e21_V_per_m2": -0.89, "asymmetry": 0, "Vzz_axis": "along c"}, "Au2": {"isomer_shift_mm_per_s": null, "quadrupole_splitting_mm_per_s": -0.63, "Vzz_1e21_V_per_m2": -5.97, "asymmetry": 0, "Vzz_axis": "along c"}}}, "structure": {"cell": {"a": 8.056, "c": 22.748}, "sites": [["Ba", "9b", 0.0005, 0.3139, 0], ["Ba", "9b", 0.0263, 0.67, 0.8243], ["Rh", "3a", 0, 0, 0.0765], ["Ag", "3a", 0, 0, 0.5794], ["Au", "3a", 0, 0, 0.2531], ["Au", "3a", 0, 0, 0.744]], "relaxed_in": "r²SCAN", "starting_structure": "a calculated one from the Alexandria database"}, "ground_state": {"method": "r²SCAN", "program": "dft", "energy_above_hull_meV_per_atom": 39, "magnetic_order": "none"}, "notes_on_the_results": {"notes": ["The parameters are for atoms at rest. Velocities are for the γ ray of 77.3 keV. The splitting has the sign of eQVzz, for the ground level's tabulated quadrupole moment Q of +547 mb (Stone, IAEA, INDC(NDS)-0833, 2021). A site's number counts its element's sites in the structure's order.", "At Au1 the isomer shift comes out as +8.67 mm/s.", "At Au2 the isomer shift comes out as +8.64 mm/s.", "By Löwdin's projections in the DFT code, Au1's d orbitals hold 9.72 electrons, and dxy + dx²−y² − (dxz + dyz)/2 − dz² is +0.01, with z along the axis of Vzz; Au2's d orbitals hold 9.72 electrons, and dxy + dx²−y² − (dxz + dyz)/2 − dz² is −0.01, with z along the axis of Vzz. These counts move charge from anions to cations, so they compare only between sites with like neighbours, and to about 0.03 electron. A positive imbalance makes Vzz more positive, but uneven p orbitals, which aren't counted, often outweigh it.", "The isomer shift is against a source in Pt, from the density at the nucleus by a straight line that is fitted to the measured shifts of 12 sites. It misses those by nearly a fifth of their range, so the shift isn't given as a value."]}, "run_times": {"this_property": ["r²SCAN single point with electric field gradients (10 atoms, 10×10×10 k-mesh): 57 s on 16 vCPUs (Intel Xeon).", "r²SCAN single point with electric field gradients on a coarser k-mesh as a check (10 atoms, 448 k-points): 3.2 min on 4 vCPUs (Intel Xeon).", "r²SCAN single point (10 atoms, 6×6×6 k-mesh): 13 s on 16 vCPUs (AMD EPYC).", "Together these used 31 vCPU-minutes."]}}